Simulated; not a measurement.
{"formula": "FeCu4ZnAl2", "space_group": "P4/mmm", "property": "plasma frequency and Fermi velocity", "method": {"name": "r²SCAN", "program": "The DFT code and BoltzTraP2 26.3.1", "known_error": "In our tests on 28 metals, its plasma frequencies missed the measured ones by 13% in the median and were mostly too high, most of all in the magnets Fe and FeSn, at 1.7 and 2.6 times the measured."}, "notes": ["BoltzTraP2 interpolated the bands from 196 irreducible k-points. The sums over the Fermi surface are at 300 K, without spin–orbit coupling. The plasma frequency is Drude's, unscreened. All electrons are taken to have one mean free path λ, which isn't calculated. Correlations that make electrons heavier are left out.", "These are the figures of the magnetic order that is given, and can change much with that order.", "The remaining notes are on the crystal's structure and ground state.", "r²SCAN puts the magnetic metals Cr, Fe and Co too low in energy beside many of their compounds, so one that has been made can seem unstable, most of all where that element is among its competing phases.", "r²SCAN can give a metal moments that are too large, or that the real one lacks, and can choose the wrong order."], "values": {"plasma_frequency_eV": 6.51, "rms_fermi_velocity_1e5_m_per_s": 9.57, "resistivity_times_mean_free_path_1e-16_ohm_m2": 12.1, "lowest_plasma_frequency_eV": 5.91, "highest_plasma_frequency_eV": 6.8, "resistivity_times_mean_free_path_along_best_axis_1e-16_ohm_m2": 10.9, "resistivity_times_mean_free_path_along_worst_axis_1e-16_ohm_m2": 15.5, "spin_polarisation_of_current_percent": 61}, "structure": {"cell": {"a": 4.023, "c": 6.179}, "sites": [["Fe", "1a", 0, 0, 0], ["Cu", "4i", 0, 0.5, 0.2492], ["Zn", "1d", 0.5, 0.5, 0.5], ["Al", "1b", 0, 0, 0.5], ["Al", "1c", 0.5, 0.5, 0]], "relaxed_in": "r²SCAN", "starting_structure": "a calculated one from the Open Quantum Materials Database"}, "ground_state": {"method": "r²SCAN", "program": "dft", "energy_above_hull_meV_per_atom": 75, "magnetic_order": "ferromagnetic"}, "notes_on_the_results": {"notes": ["The plasma frequency is 6.80 eV in the ab plane and 5.91 along c, with a root mean square of 6.51.", "The resistivity times λ is 10.9 × 10⁻¹⁶ Ω m² in the ab plane and 15.5 along c, with a harmonic mean of 12.1.", "The mean plasma frequency is 5.85 eV for the majority spin and 2.86 eV for the minority spin, which add in squares. In these sums the two spins have 0.11 and 0.11 states per eV and atom, with root-mean-square velocities of 12.0 and 6.06 × 10⁵ m/s. With one relaxation time, the current's spin polarisation is 61%, in favour of the majority spin."]}, "run_times": {"this_property": ["r²SCAN single point with band energies, 3 runs (8 atoms, 968 k-points, spin-polarised): from 15 s (bands at 84 k-points) to 26 s (bands at 320 k-points) on 16 vCPUs (Intel Xeon), summing to 58 s.", "BoltzTraP2, band interpolation and Boltzmann transport, 2 runs (8 atoms): 26 s (9 bands, 84 irreducible k-points) and 27 s (12 bands, 196 irreducible k-points) on 4 vCPUs (AMD EPYC).", "Together these used 19 vCPU-minutes."]}}